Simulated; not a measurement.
{"formula": "CaSe", "space_group": "Fm-3m", "property": "the gap and the moments in a hybrid functional", "method": {"name": "a hybrid functional, starting from the crystal as relaxed in r²SCAN+rVV10", "program": "dft", "settings": {"hybrid": "PBE0"}, "run_in": "PBE0", "as_run": ["The DFT code calculated the crystal as relaxed in r²SCAN+rVV10, with no atom moved, in PBE0, which has 25% exact exchange at every range, with the rest of exchange and correlation from PBE."], "in_general": "Bands and any moments are made self-consistent in the hybrid from the ground state's magnetic order, with atoms held and without spin–orbit coupling. The less a crystal screens, the more exact exchange it needs. In our tests against 125 nonmagnetic solids' measured gaps, HSE06 was mostly nearer where PBE0 gave under 5 eV, which averaged 0.5 too wide. PBE0 was nearer above. Beyond 6.5 eV both fell short. The DFT code gives the levels and the moments, and our own scripts find the band edges among them."}, "notes": ["The DFT code calculated the crystal as relaxed in r²SCAN+rVV10, with no atom moved, in PBE0, which has 25% exact exchange at every range, with the rest of exchange and correlation from PBE."], "values": {"band_gap_by_PBE0_in_eV": 3.64}, "structure": {"cell": {"a": 5.909}, "sites": [["Ca", "4a", 0, 0, 0], ["Se", "4b", 0.5, 0.5, 0.5]], "relaxed_in": "r²SCAN+rVV10", "starting_structure": "a measured one from the Crystallography Open Database"}, "notes_on_the_results": {"notes": ["Band gap (PBE0): 3.64 eV, indirect, from Γ to X. The least direct gap is 4.71 eV, at X. r²SCAN+rVV10's own gap is 2.45 eV, and its least direct gap is 3.41 eV."]}, "run_times": {"this_calculation": ["PBE0 single point (2 atoms, 6×6×6 k-mesh): 4 s on 16 vCPUs (Intel Xeon)."]}}